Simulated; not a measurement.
{"formula": "Sc2(CN2)3", "space_group": "R-3c", "property": "point defect", "of": {"defect": "Zn on Sc's site"}, "method": {"name": "HSE06 supercell at one k-point, with the atoms held where r²SCAN left them after a search in PBEsol, and corrected for its size", "program": "VASP 6.6.1, with our DFT code for the band gap and the permittivities, and pydefect 0.10.1 for the correction", "known_error": "Only two deep acceptors' levels were checked, which were 0.06 and 0.13 eV deeper than measured; it binds localised holes less deeply than our study in r²SCAN, by up to 2 eV in the widest gaps."}, "notes": ["Charges from +3 to −1 were calculated, in a supercell of 66 atoms whose images lie 10.2 Å apart. There, at one mean-value k-point, away from Γ, VASP relaxed 14 defect structures with PBEsol, and then, with r²SCAN, the best at each charge that the defect held. A relaxation stops, often at its first step in the second functional, once it is predicted to gain under 4 meV more in the first or 8 meV in the second, and that gain is counted. One that runs out of steps may have up to 50 meV left. The size correction (after Kumagai and Oba) uses a static permittivity of 7.6 to 18.4 by axis.", "Only the nearest neighbours are listed, so longer bonds may be left out.", "The remaining notes are on the crystal's structure and ground state.", "The gap in r²SCAN is typically 20 to 30% too narrow, by our tests."], "caution": "Some of these results are doubtful; see the notes after them.", "structure": {"cell": {"a": 5.958, "c": 28.96}, "sites": [["Sc", "12c", 0, 0, 0.1649], ["C", "18e", 0.3026, 0, 0.25], ["N", "36f", 0.0011, 0.4021, 0.957]], "relaxed_in": "r²SCAN", "starting_structure": "a calculated one from the Materials Project"}, "values": {"host_band_gap_eV": 4.67, "stable_charges": [0, -1], "further_charges_may_be_stable": true, "transition_levels": [{"charges": "0/-1", "above_valence_band_eV": 0.69, "below_conduction_band_eV": 3.98}]}, "ground_state": {"method": "r²SCAN", "program": "our DFT code", "energy_above_hull_meV_per_atom": 0, "magnetic_order": "none"}, "notes_on_the_results": {"notes": ["VASP then ran HSE06 on three of the defect's structures and on the perfect cell, with the atoms held. Those are the states that were stable in r²SCAN or might become so, and the hybrid hasn't tested any other charge. The valence-band top is the perfect cell's highest level, moved by r²SCAN's step from its k-point to the true top, and the gap of 4.7 eV is HSE06's by our DFT code.", "As the Fermi level rises through the gap, the defect's charge goes from 0 to −1. (0/−1) lies 0.69 eV above the valence-band top and 3.98 eV below the conduction-band bottom. No positive state was found to be stable in the gap (but no starting structure put a second hole into the first one's distortion).", "Counting from the valence-band top, the study from r²SCAN's energies, in the same gap, has (0/−1) at 1.01 eV. That study's energy at a charge of 0 isn't plain r²SCAN's, whose self-interaction tends to spread a carrier. The trapped hole's energy is taken from its orbital, as calculated in the same structure without that carrier.", "At a charge of −1, it has 6 N at 2.13 to 2.25 Å, where Sc had 6 N at 2.18 to 2.23 Å. At a charge of 0, with one unpaired electron and 64% of the atoms' spin on two N, it has 5 N at 2.04 to 2.22 Å, where Sc had 6 N at 2.18 to 2.23 Å (of which 1 N is now 2.77 Å away).", "With self-interaction taken out, the study in r²SCAN traps a hole 1.01 eV from the valence-band top, at a charge of 0. Methods can differ by half an eV or more on such a carrier, even on one structure.", "At a charge of +1, r²SCAN's own state would be stable. It is left out, since this method can't put a further hole's energy on the same footing as the trapped first one's, so the defect may well turn positive.", "HSE06 often makes so wide a gap too narrow, by a few tenths of an eV or, in the widest, by over 2 eV, so levels may lie further from one edge or both than is given, and one just inside the true gap may be missed."]}, "run_times": {"this_property": ["Our DFT code, r²SCAN single point (22 atoms, 32 k-points): 6 s on 4 vCPUs (AMD EPYC 9R45).", "Our DFT code, HSE06 single point with band energies (22 atoms, 25 k-points, bands at 6 k-points): 93 s on 16 vCPUs (AMD EPYC).", "Our DFT code, r²SCAN single point with band energies (22 atoms, 64 k-points, bands at 4 k-points): 9 s on 4 vCPUs (AMD EPYC).", "Our DFT code, r²SCAN DFPT Γ-point phonons, permittivity and Born charges with their ground state (22 atoms, 32 k-points, further k-points of its own for the field's response): 82 s on 4 vCPUs (Intel Xeon 6975P-C).", "pydefect, finite-size charge corrections, 21 runs: 2 to 5 s each on 4 vCPUs (AMD EPYC), summing to 64 s.", "Its runs, timed or not, include those on the perfect crystal, and the semilocal search for the defect's structures."]}}